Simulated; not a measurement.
{"formula": "Sc2AuSn", "space_group": "I4/mmm", "property": "Mössbauer parameters", "of": {"nucleus": "119Sn"}, "method": {"name": "r²SCAN", "program": "dft", "known_error": "In our tests its isomer shifts missed 27 measured ones by 0.12 mm/s on average, and its splittings were typically a quarter off, and too large for tin(II)."}, "notes": ["The parameters are for atoms at rest. Velocities are for the γ ray of 23.87 keV. The splitting has the sign of eQVzz, for the excited level's tabulated quadrupole moment Q of −132 mb (Stone, IAEA, INDC(NDS)-0833, 2021).", "The hyperfine field rests on the calculated magnetic order, leaves out its orbital and dipolar parts, and isn't given as a value. At Sb in Pd₂MnSb it was 15% too large (Phys. Rev. C 13, OSTI 7362589).", "The isomer shift is against CaSnO₃ or SnO₂, from the density at the nucleus by a straight line that is fitted to the measured shifts of 27 sites. How well it ranks similar crystals hasn't been tested.", "Spin–orbit coupling is left out, which can move the gradients at and beside Au and Sn. In our tests it moved some heavy elements' by next to nothing, and Bi's in Bi₂Se₃ by over half.", "The gradients are those of the magnetic state, whose order, uneven filling of the orbitals or slight distortion can give a site a gradient or an asymmetry that the structure's symmetry forbids."], "caution": "The crystal's structure or ground state is in some doubt; see the notes after the results.", "structure": {"cell": {"a": 4.469, "c": 8.234}, "sites": [["Sc", "4d", 0, 0.5, 0.25], ["Au", "2a", 0, 0, 0], ["Sn", "2b", 0, 0, 0.5]], "relaxed_in": "r²SCAN", "starting_structure": "a calculated one from the Alexandria database"}, "values": {"sites": {"Sn": {"isomer_shift_mm_per_s": 1.83, "quadrupole_splitting_mm_per_s": 1.37, "Vzz_1e21_V_per_m2": -16.5, "asymmetry": 0, "Vzz_axis": "along c", "contact_hyperfine_field_T": null}}}, "ground_state": {"method": "r²SCAN", "program": "dft", "energy_above_hull_meV_per_atom": 107, "magnetic_order": "antiferromagnetic", "kind_of_order_is_decided_in_this_method": false}, "notes_on_the_results": {"notes": ["At Sn the calculation gives a contact hyperfine field of zero.", "By Löwdin's projections, Sn's valence shell holds 1.45 s and 3.40 p electrons, of which the p orbital along the axis of Vzz holds 1.21 electrons, and the two across it 1.09 each on average. These counts move charge from anions to cations, so they compare only between sites with like neighbours, and to about 0.03 electron. In our tests an imbalance of under 0.2 electron followed the gradient poorly. In a few test crystals an s electron was worth about +3.6 mm/s of shift, and a p electron −0.4.", "The remaining notes are on the crystal's structure and ground state.", "The magnetic order is undecided, since the lowest states are too close to rank with confidence. DFT often gives a metal weak moments that the real one lacks, so this one's may not be real."]}, "run_times": {"this_property": ["r²SCAN single point with electric field gradients, 2 runs (8 atoms, spin-polarised): 23 s (1,152 k-points) and 25 s (2,268 k-points) on 16 vCPUs (Intel Xeon).", "r²SCAN single point (8 atoms, 1,600 k-points, spin-polarised): 54 s on 16 vCPUs (Intel Xeon).", "Together these used 27 vCPU-minutes."]}}